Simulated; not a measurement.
{"formula": "HfZr3N", "space_group": "Pm-3m", "property": "orbital make-up of the electronic states", "method": {"name": "r²SCAN, with Löwdin's projections of the states", "program": "our DFT code", "known_error": "In our tests on 61 crystals, our DFT code and VASP agreed within 0.05 eV on a centre and 1 point on a share nine times in ten, but another choice of orbitals often changes a share by 10 to 60% of itself, and typically moves a centre by 0.1 eV, or by 0.3 for an early metal's d and 0.7 for a metal's p."}, "notes": ["Our DFT code projects the states on free atoms' orbitals, made orthogonal by Löwdin's method, and our own script averages over energy, so counts and shares are approximate.", "A shell's centre is the mean energy of the middle 80% of its filled states, over all its element's atoms, and its marks are the means around their 10% and 90% points. Its count includes its share of the bonds, so a formally empty shell has one too.", "What a shell has below the lowest energy that is counted, as in the 2s bands of N, O and F, is left out, so its count can be short.", "Energies are from the Fermi level, and states are counted down to −12 eV. A shell may have gaps between its marks, so its centre is a mean and needn't be a level. Weight in a distant band can pull a mark far out, and the centre too.", "Densities of states are of both spins, and are converged to about 5%, except beside narrow peaks and in dips. Those at the Fermi level are averaged over about 0.1 eV, so beside a steep edge they take in its tail.", "The rest of the states lies in shells that aren't named, such as most elements' outer s, or in no orbital, as between the atoms. Most metals' empty p shells aren't projected on, so their neighbours' counts and shares take in part of that weight.", "These states are calculated without spin–orbit coupling, which would split Hf 5d."], "caution": "The crystal's structure or ground state is in some doubt; see the notes after the results.", "values": {"filled_shells": {"Hf 5d": {"electrons_per_atom": 2.9, "centre_eV": -1.11, "lower_mark_eV": -2.5, "upper_mark_eV": -0.2}, "Zr 4d": {"electrons_per_atom": 2.9, "centre_eV": -1.77, "lower_mark_eV": -4.6, "upper_mark_eV": -0.4}, "N 2p": {"electrons_per_atom": 4.1, "centre_eV": -4.44, "lower_mark_eV": -5.6, "upper_mark_eV": -2.8}}, "states_at_the_fermi_level_per_eV_per_atom": 0.87, "mean_states_per_eV_per_atom_in_ranges_from_the_fermi_level": {"−1.5 to 0 eV": 1.01, "−0.3 to 0 eV": 0.91, "0 to 0.3 eV": 0.76, "0 to 1.5 eV": 0.71}, "shares_at_the_fermi_level_percent": {"Zr 4d": 47, "Hf 5d": 36, "N 2p": 1, "the rest": 16}, "states_at_the_fermi_level_per_eV_per_atom_of_its_element": {"Hf 5d": 1.57, "Zr 4d": 0.68, "N 2p": 0.055}}, "structure": {"cell": {"a": 4.549}, "sites": [["Hf", "1a", 0, 0, 0], ["Zr", "3c", 0, 0.5, 0.5], ["N", "1b", 0.5, 0.5, 0.5]], "relaxed_in": "r²SCAN", "starting_structure": "a calculated one from the Alexandria database"}, "ground_state": {"method": "r²SCAN", "program": "our DFT code", "energy_above_hull_meV_per_atom": 62, "magnetic_order": "none"}, "notes_on_the_results": {"notes": ["Within 1.5 eV of the Fermi level the density of states, per eV and atom and averaged over about 0.1 eV, is highest (1.43) at −1.40 eV. It stays above half of that from −1.78 to +0.18 eV, which reaches beyond those 1.5 eV. Within 1.5 eV of the Fermi level it is lowest (0.43) at +0.60 eV.", "The remaining notes are on the crystal's structure and ground state.", "Another structure of this formula, one from Alexandria in space group Pmn2_1, lies 45 meV per atom below the crystal."]}, "run_times": {"this_property": ["Our DFT code, r²SCAN single point with density of states (5 atoms, 8×8×8 k-mesh, 15×15×15 k-mesh for the density of states): 13 s on 4 vCPUs (AMD EPYC)."]}}